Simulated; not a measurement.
{"series": "dissociative adsorption, as the crystal changes (reaction: GeH₄(g) → GeH₃* + H*; face: (001)-2×1; cover of the other sites: none; strain: that of growth on Ge; at the two atoms of one dimer (bare Ge and bare Ge))", "what_changes": "the crystal", "about": "These values are gathered from the members' own records, and the series may have further members that aren't given here. A pair of members is compared in the methods that have both. The methods disagree on it if two put it in opposite orders, each by more than any stated margin, and it's otherwise too close to tell if one is within that margin. Signs are counted likewise. A percentage is null where the mean size is within the margin. Agreement between methods doesn't show that they're right.", "quantities": [{"quantity": "the barrier from the lowest earlier minimum on the surface to the saddle, in eV", "methods_and_checks": ["Plane-wave PAW DFT on slabs in the DFT code, with no zero-point terms. A learned potential proposed the structures, r²SCAN+rVV10 converged them, and any other method is a single point on those. This sort of step missed our check against measurements. Against 3 measured activation energies of hydrides' and HCl's sticking on Si(001) and Ge(001), with zero-point terms added and the lowest of our mechanisms for each, r²SCAN+rVV10 was off by 0.33 eV on average (98% of their mean size), and too low in each. On the same structures the error was 0.26 eV (77%) in HSE06-D3(BJ), 0.21 eV (62%) in rev-vdW-DF2, 0.19 eV (57%) in RPBE. An apparent activation energy of sticking is only a rough measure of the saddle's energy from the gas. RPBE has no dispersion term, so can put a state that dispersion binds, as it does a large adsorbed molecule, far too high. The methods' agreement is therefore also counted without it."], "members": [{"member": "Ge", "r²SCAN+rVV10": 0.62, "HSE06-D3(BJ)": 0.72, "rev-vdW-DF2": 0.67, "RPBE": 0.56}, {"member": "Ge₀.₈₇₅Sn₀.₁₂₅", "r²SCAN+rVV10": 0.61, "HSE06-D3(BJ)": 0.71, "rev-vdW-DF2": 0.69, "RPBE": 0.63}], "agreement": {"margin": 0.03, "all methods but RPBE": {"on_each_member's_sign": {"agree": 2, "disagree": 0}, "on_each_pair's_order": {"agree": 0, "disagree": 0, "too_close_to_tell": 1}}, "all methods": {"on_each_member's_sign": {"agree": 2, "disagree": 0}, "on_each_pair's_order": {"agree": 0, "disagree": 0, "too_close_to_tell": 1}}, "HSE06-D3(BJ) against r²SCAN+rVV10": {"on_each_member's_sign": {"agree": 2, "disagree": 0}, "on_each_pair's_order": {"agree": 0, "disagree": 0, "too_close_to_tell": 1}, "mean_difference": 0.1, "mean_absolute_difference_as_percent_of_the_mean_size": 16.3, "mean_absolute_difference_in_changes_between_members_as_percent_of_their_mean_size": null}, "rev-vdW-DF2 against r²SCAN+rVV10": {"on_each_member's_sign": {"agree": 2, "disagree": 0}, "on_each_pair's_order": {"agree": 0, "disagree": 0, "too_close_to_tell": 1}, "mean_difference": 0.065, "mean_absolute_difference_as_percent_of_the_mean_size": 10.6, "mean_absolute_difference_in_changes_between_members_as_percent_of_their_mean_size": null}, "RPBE against r²SCAN+rVV10": {"on_each_member's_sign": {"agree": 2, "disagree": 0}, "on_each_pair's_order": {"agree": 0, "disagree": 0, "too_close_to_tell": 1}, "mean_difference": -0.02, "mean_absolute_difference_as_percent_of_the_mean_size": 6.5, "mean_absolute_difference_in_changes_between_members_as_percent_of_their_mean_size": null}}}, {"quantity": "the largest rise on the whole way from the reactants to the products, any desorption included, in eV", "methods_and_checks": ["Plane-wave PAW DFT on slabs in the DFT code, with no zero-point terms. A learned potential proposed the structures, r²SCAN+rVV10 converged them, and any other method is a single point on those. This sort of step missed our check against measurements. Against 3 measured activation energies of hydrides' and HCl's sticking on Si(001) and Ge(001), with zero-point terms added and the lowest of our mechanisms for each, r²SCAN+rVV10 was off by 0.33 eV on average (98% of their mean size), and too low in each. On the same structures the error was 0.26 eV (77%) in HSE06-D3(BJ), 0.21 eV (62%) in rev-vdW-DF2, 0.19 eV (57%) in RPBE. An apparent activation energy of sticking is only a rough measure of the saddle's energy from the gas. RPBE has no dispersion term, so can put a state that dispersion binds, as it does a large adsorbed molecule, far too high. The methods' agreement is therefore also counted without it."], "members": [{"member": "Ge", "r²SCAN+rVV10": 0.62, "HSE06-D3(BJ)": 0.72, "rev-vdW-DF2": 0.67, "RPBE": 0.73}, {"member": "Ge₀.₈₇₅Sn₀.₁₂₅", "r²SCAN+rVV10": 0.61, "HSE06-D3(BJ)": 0.71, "rev-vdW-DF2": 0.69, "RPBE": 0.78}], "agreement": {"margin": 0.03, "all methods but RPBE": {"on_each_member's_sign": {"agree": 2, "disagree": 0}, "on_each_pair's_order": {"agree": 0, "disagree": 0, "too_close_to_tell": 1}}, "all methods": {"on_each_member's_sign": {"agree": 2, "disagree": 0}, "on_each_pair's_order": {"agree": 0, "disagree": 0, "too_close_to_tell": 1}}, "HSE06-D3(BJ) against r²SCAN+rVV10": {"on_each_member's_sign": {"agree": 2, "disagree": 0}, "on_each_pair's_order": {"agree": 0, "disagree": 0, "too_close_to_tell": 1}, "mean_difference": 0.1, "mean_absolute_difference_as_percent_of_the_mean_size": 16.3, "mean_absolute_difference_in_changes_between_members_as_percent_of_their_mean_size": null}, "rev-vdW-DF2 against r²SCAN+rVV10": {"on_each_member's_sign": {"agree": 2, "disagree": 0}, "on_each_pair's_order": {"agree": 0, "disagree": 0, "too_close_to_tell": 1}, "mean_difference": 0.065, "mean_absolute_difference_as_percent_of_the_mean_size": 10.6, "mean_absolute_difference_in_changes_between_members_as_percent_of_their_mean_size": null}, "RPBE against r²SCAN+rVV10": {"on_each_member's_sign": {"agree": 2, "disagree": 0}, "on_each_pair's_order": {"agree": 0, "disagree": 0, "too_close_to_tell": 1}, "mean_difference": 0.14, "mean_absolute_difference_as_percent_of_the_mean_size": 22.8, "mean_absolute_difference_in_changes_between_members_as_percent_of_their_mean_size": null}}}, {"quantity": "the saddle's energy from the gas, in eV", "methods_and_checks": ["Plane-wave PAW DFT on slabs in the DFT code, with no zero-point terms. A learned potential proposed the structures, r²SCAN+rVV10 converged them, and any other method is a single point on those. This sort of step missed our check against measurements. Against 3 measured activation energies of hydrides' and HCl's sticking on Si(001) and Ge(001), with zero-point terms added and the lowest of our mechanisms for each, r²SCAN+rVV10 was off by 0.33 eV on average (98% of their mean size), and too low in each. On the same structures the error was 0.26 eV (77%) in HSE06-D3(BJ), 0.21 eV (62%) in rev-vdW-DF2, 0.19 eV (57%) in RPBE. An apparent activation energy of sticking is only a rough measure of the saddle's energy from the gas. RPBE has no dispersion term, so can put a state that dispersion binds, as it does a large adsorbed molecule, far too high. The methods' agreement is therefore also counted without it."], "members": [{"member": "Ge", "r²SCAN+rVV10": 0.22, "HSE06-D3(BJ)": 0.22, "rev-vdW-DF2": 0.36, "RPBE": 0.73}, {"member": "Ge₀.₈₇₅Sn₀.₁₂₅", "r²SCAN+rVV10": 0.23, "HSE06-D3(BJ)": 0.23, "rev-vdW-DF2": 0.39, "RPBE": 0.78}], "agreement": {"margin": 0.03, "all methods but RPBE": {"on_each_member's_sign": {"agree": 2, "disagree": 0}, "on_each_pair's_order": {"agree": 0, "disagree": 0, "too_close_to_tell": 1}}, "all methods": {"on_each_member's_sign": {"agree": 2, "disagree": 0}, "on_each_pair's_order": {"agree": 0, "disagree": 0, "too_close_to_tell": 1}}, "HSE06-D3(BJ) against r²SCAN+rVV10": {"on_each_member's_sign": {"agree": 2, "disagree": 0}, "on_each_pair's_order": {"agree": 0, "disagree": 0, "too_close_to_tell": 1}, "mean_difference": 0.0, "mean_absolute_difference_as_percent_of_the_mean_size": 0.0, "mean_absolute_difference_in_changes_between_members_as_percent_of_their_mean_size": null}, "rev-vdW-DF2 against r²SCAN+rVV10": {"on_each_member's_sign": {"agree": 2, "disagree": 0}, "on_each_pair's_order": {"agree": 0, "disagree": 0, "too_close_to_tell": 1}, "mean_difference": 0.15, "mean_absolute_difference_as_percent_of_the_mean_size": 66.7, "mean_absolute_difference_in_changes_between_members_as_percent_of_their_mean_size": null}, "RPBE against r²SCAN+rVV10": {"on_each_member's_sign": {"agree": 2, "disagree": 0}, "on_each_pair's_order": {"agree": 0, "disagree": 0, "too_close_to_tell": 1}, "mean_difference": 0.53, "mean_absolute_difference_as_percent_of_the_mean_size": 235.6, "mean_absolute_difference_in_changes_between_members_as_percent_of_their_mean_size": null}}}, {"quantity": "the adsorption energy, in eV", "methods_and_checks": ["Plane-wave PAW DFT on slabs in the DFT code, with no zero-point terms. A learned potential proposed the structures, r²SCAN+rVV10 converged them, and any other method is a single point on those. This sort of step missed our check against measurements. Against 3 measured activation energies of hydrides' and HCl's sticking on Si(001) and Ge(001), with zero-point terms added and the lowest of our mechanisms for each, r²SCAN+rVV10 was off by 0.33 eV on average (98% of their mean size), and too low in each. On the same structures the error was 0.26 eV (77%) in HSE06-D3(BJ), 0.21 eV (62%) in rev-vdW-DF2, 0.19 eV (57%) in RPBE. An apparent activation energy of sticking is only a rough measure of the saddle's energy from the gas. RPBE has no dispersion term, so can put a state that dispersion binds, as it does a large adsorbed molecule, far too high. The methods' agreement is therefore also counted without it."], "members": [{"member": "Ge", "r²SCAN+rVV10": -0.4, "HSE06-D3(BJ)": -0.5, "rev-vdW-DF2": -0.31, "RPBE": 0.17}, {"member": "Ge₀.₈₇₅Sn₀.₁₂₅", "r²SCAN+rVV10": -0.39, "HSE06-D3(BJ)": -0.49, "rev-vdW-DF2": -0.3, "RPBE": 0.15}], "agreement": {"margin": 0.03, "all methods but RPBE": {"on_each_member's_sign": {"agree": 2, "disagree": 0}, "on_each_pair's_order": {"agree": 0, "disagree": 0, "too_close_to_tell": 1}}, "all methods": {"on_each_member's_sign": {"agree": 0, "disagree": 2}, "on_each_pair's_order": {"agree": 0, "disagree": 0, "too_close_to_tell": 1}}, "HSE06-D3(BJ) against r²SCAN+rVV10": {"on_each_member's_sign": {"agree": 2, "disagree": 0}, "on_each_pair's_order": {"agree": 0, "disagree": 0, "too_close_to_tell": 1}, "mean_difference": -0.1, "mean_absolute_difference_as_percent_of_the_mean_size": 25.3, "mean_absolute_difference_in_changes_between_members_as_percent_of_their_mean_size": null}, "rev-vdW-DF2 against r²SCAN+rVV10": {"on_each_member's_sign": {"agree": 2, "disagree": 0}, "on_each_pair's_order": {"agree": 0, "disagree": 0, "too_close_to_tell": 1}, "mean_difference": 0.09, "mean_absolute_difference_as_percent_of_the_mean_size": 22.8, "mean_absolute_difference_in_changes_between_members_as_percent_of_their_mean_size": null}, "RPBE against r²SCAN+rVV10": {"on_each_member's_sign": {"agree": 0, "disagree": 2}, "on_each_pair's_order": {"agree": 0, "disagree": 0, "too_close_to_tell": 1}, "mean_difference": 0.555, "mean_absolute_difference_as_percent_of_the_mean_size": 140.5, "mean_absolute_difference_in_changes_between_members_as_percent_of_their_mean_size": null}}}, {"quantity": "the reaction energy, in eV", "methods_and_checks": ["Plane-wave PAW DFT on slabs in the DFT code, with no zero-point terms. A learned potential proposed the structures, r²SCAN+rVV10 converged them, and any other method is a single point on those. This sort of step missed our check against measurements. Against 3 measured activation energies of hydrides' and HCl's sticking on Si(001) and Ge(001), with zero-point terms added and the lowest of our mechanisms for each, r²SCAN+rVV10 was off by 0.33 eV on average (98% of their mean size), and too low in each. On the same structures the error was 0.26 eV (77%) in HSE06-D3(BJ), 0.21 eV (62%) in rev-vdW-DF2, 0.19 eV (57%) in RPBE. An apparent activation energy of sticking is only a rough measure of the saddle's energy from the gas. RPBE has no dispersion term, so can put a state that dispersion binds, as it does a large adsorbed molecule, far too high. The methods' agreement is therefore also counted without it."], "members": [{"member": "Ge", "r²SCAN+rVV10": -1.64, "HSE06-D3(BJ)": -1.69, "rev-vdW-DF2": -1.27, "RPBE": -0.94}, {"member": "Ge₀.₈₇₅Sn₀.₁₂₅", "r²SCAN+rVV10": -1.65, "HSE06-D3(BJ)": -1.7, "rev-vdW-DF2": -1.27, "RPBE": -0.92}], "agreement": {"margin": 0.03, "all methods but RPBE": {"on_each_member's_sign": {"agree": 2, "disagree": 0}, "on_each_pair's_order": {"agree": 0, "disagree": 0, "too_close_to_tell": 1}}, "all methods": {"on_each_member's_sign": {"agree": 2, "disagree": 0}, "on_each_pair's_order": {"agree": 0, "disagree": 0, "too_close_to_tell": 1}}, "HSE06-D3(BJ) against r²SCAN+rVV10": {"on_each_member's_sign": {"agree": 2, "disagree": 0}, "on_each_pair's_order": {"agree": 0, "disagree": 0, "too_close_to_tell": 1}, "mean_difference": -0.05, "mean_absolute_difference_as_percent_of_the_mean_size": 3.0, "mean_absolute_difference_in_changes_between_members_as_percent_of_their_mean_size": null}, "rev-vdW-DF2 against r²SCAN+rVV10": {"on_each_member's_sign": {"agree": 2, "disagree": 0}, "on_each_pair's_order": {"agree": 0, "disagree": 0, "too_close_to_tell": 1}, "mean_difference": 0.375, "mean_absolute_difference_as_percent_of_the_mean_size": 22.8, "mean_absolute_difference_in_changes_between_members_as_percent_of_their_mean_size": null}, "RPBE against r²SCAN+rVV10": {"on_each_member's_sign": {"agree": 2, "disagree": 0}, "on_each_pair's_order": {"agree": 0, "disagree": 0, "too_close_to_tell": 1}, "mean_difference": 0.715, "mean_absolute_difference_as_percent_of_the_mean_size": 43.5, "mean_absolute_difference_in_changes_between_members_as_percent_of_their_mean_size": null}}}]}